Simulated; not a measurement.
{"formula": "TaHPo2", "space_group": "R3m", "property": "relaxed structure and formation energy", "method": {"name": "r²SCAN+rVV10", "program": "our DFT code", "known_error": "On layered crystals in our tests, it missed measured formation enthalpies by 0.08 eV per atom and volumes by 1.9% on average."}, "notes": ["The values with spin–orbit coupling rest on a further run, with no atom moved. All the others leave it out. In our tests on six compounds, our DFT code and VASP differed by 0.01 eV per atom on average in the coupling's effect on the formation energy.", "The hull is built from a list of measured and predicted phases of these elements, in the same method. Most of those were relaxed by a learned potential and then loosely by DFT, which in a few left the potential's cell as it was.", "In our tests the cohesive energies of 22 transition metals missed by 0.4 eV per atom on average, and a compound carries its elements' errors in proportion.", "Without spin–orbit coupling, which lowers free atoms of Tl, Pb, Bi and Po, the cohesive energy is too high.", "The density takes Po's mass number as 209.", "The formation energy leaves out zero-point energy, which matters with so much hydrogen.", "A label such as Po1 counts that element's sites, in the structure's order.", "Our list of phases has no other structure of this formula, so none was compared.", "Nearly all the compounds of Po from which the hull is built are copies of like elements' compounds, so a missing competing phase is likelier than usual.", "Polonium has no stable isotope, so this crystal is radioactive.", "Without spin–orbit coupling, the gap in r²SCAN+rVV10 of a compound of Pb, Bi or Po can be far wider than the real one, as it is in PbTe and Bi₂Te₃.", "With spin–orbit coupling a gap in r²SCAN+rVV10 is usually too narrow, so it needn't be nearer the real one than the gap without."], "structure": {"cell": {"a": 3.674, "c": 22.647}, "sites": [["Ta", "3a", 0, 0, 0], ["H", "3a", 0, 0, 0.3331], ["Po", "3a", 0, 0, 0.5782], ["Po", "3a", 0, 0, 0.7549]], "relaxed_in": "r²SCAN+rVV10", "before_relaxation": {"source": "a guess, made by putting other elements into another crystal's structure, with its cell estimated from like compounds, by learned potentials and a fit to DFT's volumes", "space_group": "R3m", "cell": {"a": 3.717, "c": 23.254}, "sites": [["Ta", "3a", 0, 0, 0], ["H", "3a", 0, 0, 0.3332], ["Po", "3a", 0, 0, 0.5808], ["Po", "3a", 0, 0, 0.7523]]}}, "values": {"formation_energy_eV_per_atom": -0.231, "energy_above_hull_meV_per_atom": 0, "cohesive_energy_eV_per_atom": 4.12, "band_gap_eV": 1.09, "gap_is_direct": false, "least_direct_gap_eV": 1.57, "density_g_per_cm3": 11.29, "volume_Å3_per_atom": 22.06, "magnetic_order": "none", "formation_energy_with_spin_orbit_eV_per_atom": -0.141, "band_gap_with_spin_orbit_eV": 0.71, "least_direct_gap_with_spin_orbit_eV": 1.12, "dimensions_of_bonding": 2, "is_polar": true, "nearest_neighbours_Å": {"Ta–H": 2.12, "H–Po": 2.91, "Ta–Po": 2.91}, "neighbours": {"Ta": "3 H at 2.12 Å and 6 Po (3 at 2.91 and 3 at 2.92 Å) [TaH₃ trigonal plane]", "H": "3 Ta at 2.12 Å and 6 Po (3 at 2.91 and 3 at 2.92 Å) [HTa₃ trigonal plane]", "Po1": "3 H at 2.91 Å, 3 Ta at 2.92 Å and 6 Po at 3.67 Å", "Po2": "3 Ta at 2.91 Å and 6 Po at 3.67 Å"}, "shortest_distances_of_other_pairs_Å": {"Ta–Ta": 3.67}, "lowest_mixture_of_other_formulas": [{"formula": "Po", "space_group": "P3_221", "share_of_atoms": 0.5, "formation_energy_eV_per_atom": -0.024, "lies_below_the_elements_reference": true, "structure_is_by_analogy": true}, {"formula": "TaH", "space_group": "Cccm", "share_of_atoms": 0.5, "formation_energy_eV_per_atom": -0.225, "structure_is_from": "OQMD"}], "energy_above_that_mixture_meV_per_atom": -107}, "notes_on_the_results": {"notes": ["DFT reaches this structure both by itself and after a learned potential has taken the relaxation's first steps. No distortion of lower symmetry was looked for, except any that an order of spins or orbitals brings, so the crystal may be unstable against one.", "Through its 3 H, Ta shares edges with 3 Po, and corners with 6 Ta (Ta–H–Ta 120°) and 3 Po. Through its 3 H, Po1 shares edges with 3 Ta, and corners with 3 Ta and 6 Po (Po–H–Po 78°).", "The strongest bonds, judged by their lengths, form layers, and the shortest contact between those is Po–Po at 4.13 Å.", "The formation energy is relative to bcc Ta, H₂ molecules and simple cubic Po.", "The relaxed crystal is itself among the listed phases, one built by analogy with a form of TaHTe₂.", "No moments survive from a start with parallel spins.", "The band gap is indirect, from the zone-boundary point k = (0, 0, 1.5) to a point near k = (0.19, 0.19, 0). The least direct gap lies at a point near k = (0.18, 0.18, 0). Here k is in the reciprocal axes of the conventional cell."]}, "run_times": {"relaxation_and_ground_state": ["The learned potential PET-MAD, first guess at the structure, which DFT may not use (4 atoms): 10 s on 4 vCPUs (AMD EPYC).", "Our DFT code, r²SCAN+rVV10 single point, 3 runs (4 atoms): from 9 s (81 k-points) to 28 s (100 k-points, spin-polarised) on 4 vCPUs (Intel Xeon), summing to 59 s.", "Our DFT code, r²SCAN+rVV10 relaxation, 5 runs (4 atoms): from 15 s (100 k-points, 2 steps) to 3.1 min (100 k-points, 25 steps) on 4 vCPUs (Intel Xeon), summing to 7.4 min.", "Our DFT code, r²SCAN+rVV10 single point with band energies, 3 runs (4 atoms, 100 k-points): from 21 s (bands at 95 k-points) to 24 s (bands at 73 k-points) on 4 vCPUs (Intel Xeon), summing to 66 s.", "Our DFT code, r²SCAN+rVV10+SOC single point with band energies (4 atoms, 81 k-points, bands at 11 k-points): 29 s on 4 vCPUs (Intel Xeon).", "Our DFT code, r²SCAN+rVV10+SOC single point with band energies (4 atoms, 81 k-points, with a search for the band edges over many further k-points): 16 s on 16 vCPUs (AMD EPYC).", "Together these used 45 vCPU-minutes."]}}